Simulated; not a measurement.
{"formula": "Pd3Ag", "space_group": "Imm2", "property": "plasma frequency and Fermi velocity", "method": {"name": "r²SCAN", "program": "The DFT code and BoltzTraP2 26.3.1", "known_error": "In our tests on 28 metals, its plasma frequencies missed the measured ones by 13% in the median and were mostly too high, most of all in the magnets Fe and FeSn, at 1.7 and 2.6 times the measured."}, "notes": ["BoltzTraP2 interpolated the bands from 520 irreducible k-points. The sums over the Fermi surface are at 300 K, without spin–orbit coupling. The plasma frequency is Drude's, unscreened. All electrons are taken to have one mean free path λ, which isn't calculated. Correlations that make electrons heavier are left out.", "These are the figures of the magnetic order that is given, and can change much with that order."], "caution": "The crystal's structure or ground state is in some doubt; see the notes after the results.", "structure": {"cell": {"a": 2.769, "b": 9.205, "c": 4.866}, "sites": [["Pd", "2a", 0, 0, 0], ["Pd", "4d", 0, 0.2526, 0.3223], ["Ag", "2b", 0, 0.5, 0.9967]], "relaxed_in": "r²SCAN", "starting_structure": "a calculated one from the Alexandria database"}, "values": {"plasma_frequency_eV": 5.0, "rms_fermi_velocity_1e5_m_per_s": 3.75, "resistivity_times_mean_free_path_1e-16_ohm_m2": 9.18, "lowest_plasma_frequency_eV": 4.61, "highest_plasma_frequency_eV": 5.65, "resistivity_times_mean_free_path_along_best_axis_1e-16_ohm_m2": 7.07, "resistivity_times_mean_free_path_along_worst_axis_1e-16_ohm_m2": 11.4, "spin_polarisation_of_current_percent": 10}, "ground_state": {"method": "r²SCAN", "program": "dft", "energy_above_hull_meV_per_atom": 26, "magnetic_order": "ferromagnetic", "kind_of_order_is_decided_in_this_method": false}, "notes_on_the_results": {"notes": ["The plasma frequency is 5.65 eV along a, 4.67 along b and 4.61 along c, with a root mean square of 5.00.", "The resistivity times λ is 7.07 × 10⁻¹⁶ Ω m² along a, 10.2 along b and 11.4 along c, with a harmonic mean of 9.18.", "The mean plasma frequency is 3.71 eV for the majority spin and 3.36 eV for the minority spin, which add in squares. In these sums the two spins have 0.31 and 0.74 states per eV and atom, with root-mean-square velocities of 5.11 and 3.00 × 10⁵ m/s. With one relaxation time, the current's spin polarisation is 10%, in favour of the majority spin.", "The remaining notes are on the crystal's structure and ground state.", "Another structure of this formula, one built by analogy with a form of Pd₃Au, in space group Pm-3m, lies 16 meV per atom below the crystal.", "The magnetic order is undecided, since the lowest states are too close to rank with confidence. DFT often gives a metal weak moments that the real one lacks, so this one's may not be real."]}, "run_times": {"this_property": ["r²SCAN single point with band energies, 3 runs (4 atoms, 3,645 k-points, spin-polarised): from 22 s (bands at 520 k-points) to 37 s (bands at 320 k-points) on 16 vCPUs, summing to 96 s.", "BoltzTraP2, band interpolation and Boltzmann transport, 2 runs (4 atoms, 15 bands): 33 s (210 irreducible k-points) and 36 s (520 irreducible k-points) on 4 vCPUs (AMD EPYC).", "Together these used 30 vCPU-minutes."]}}